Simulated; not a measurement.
{"step": "Zn(C2H5)F* → ZnF* + C2H5*", "face": "W(110)", "about": "Part of a network of reactions for the thermal atomic layer deposition of W on itself. The slab was cut from the crystal at rev-vdW-DF2's lattice (a = 3.172 Å), and is 6.7 Å thick, with its lowest 50% of atoms held. In rev-vdW-DF2's tests of this slab with Cl, CO and an adatom, a finer k-mesh than the energies' moved an energy of adsorption by up to 0.04 eV (2.1%), a wider cell (where the site was the same) by 0.010 eV (0.5%), and more held layers by 0.02 eV (0.8%), where the percentages are of those energies' mean size.", "method": "Plane-wave PAW DFT in our DFT code. rev-vdW-DF2 made the structures and vibrations, from starts that learned potentials proposed, and r²SCAN+rVV10, optB88-vdW and RPBE are single points on those structures. optB88-vdW is close kin to rev-vdW-DF2, so their agreement shows little, and RPBE has no dispersion, so it binds large fragments too weakly. A star marks what is adsorbed. Each fragment is alone in its cell on a clean face, where a film that grows is crowded and rough. Energies are electronic, with no zero-point energy unless they say so. The slab is W64, with its lowest 32 atoms held, in a cell of 1.14 nm² by 25 Å, with a dipole correction. Its k-mesh is 3×3 for structures and 3×3 for energies, which are extrapolated from a Gaussian smearing of 0.2 eV. Each energy had a search for lower electronic states. rev-vdW-DF2's also tested for a magnet, and the other methods have spin only where it found one. Wavenumbers are with the slab held still, so by the reduced mass the stretch of a bond to one of its atoms is too low, by up to about half where that atom is much the lighter. Reactants and products are each at their lowest found, and apart, from runs that aren't among those timed here. Free molecules and solids were relaxed in rev-vdW-DF2 too, in cells and meshes of their own, and each method has one cutoff for them and the slab. Atoms count as bonded within 1.22 times the sum of their covalent radii plus 0.1 Å, and hollows of different stacking aren't told apart.", "search": "The learned potential PET-MAD began 18 scans and 40 guesses with the bonds half made, and refined the lowest, which it also tried at 24 other places. Another learned potential climbed from 32 copies of the lowest tops. DFT tried 2 of the lowest paths, and a lower one may exist. Moves between sites and conformers are taken to be faster than the step. One calculator jumped between all these structures, which is the likely cause of any warning on its trajectory's energy.", "known_errors": ["Against 15 barriers of small molecules on Ru, Rh, Ir and NiAl, derived from measurements (three are those of functionals that match molecular beams, one of them RPBE), the mean absolute error was 0.41 eV (46% of the mean size) in rev-vdW-DF2, 0.50 (55%) in r²SCAN+rVV10, 0.35 (39%) in optB88-vdW and 0.16 (18%) in RPBE. On average rev-vdW-DF2 put the 7 from the gas 0.56 eV (77%) too low, the 5 splittings on the surface 0.29 eV (31%) too low and the 3 recombinations 0.28 eV (22%) too high. In rev-vdW-DF2, 29 differences between them of over 0.2 eV (0.87 on average) were 58% off, and 86% had the right sign. So rev-vdW-DF2 missed our pass mark (0.2 eV and 25%, with differences under 50% off and 85% right in sign). RPBE met it. Trends between faces are barely tested. No measured case had a halogen, a precursor or a large ligand, or was on Mo or a silicide.", "In all 26 whole reactions that were checked against tabulated enthalpies (of metal halides, carbonyls and RuO₄), all four methods put the way from the gaseous precursor to the film too far uphill, by a mean 1.6 to 1.9 eV a molecule (47% to 57% of the mean size). Their spread doesn't show this error, and how it's shared among the steps is unknown.", "A random 162 steps were searched again on PET-MAD alone, about three times as hard and from another seed. In rev-vdW-DF2 its top was over 0.1 eV lower (about 14% of a typical barrier) in 24, and that much higher in 11. Only 10 of the lower ones were converged saddles that lead to the products, and those were at most 0.5 eV lower.", "As a test of the program alone, VASP made r²SCAN+rVV10 single points on the same structures for 1099 steps of smaller fragments without spin. Its barriers differed from our DFT code's by a mean 0.004 eV (0.6% of their mean size), and by at most 0.03."], "outcome": "On the lowest proposed path DFT found no saddle, and its start relaxed straight to the products. The top is no stationary point: DFT relaxed it with its reacting coordinates held where PET-MAD's path was highest, and with springs on any other bond within the adsorbate that was about to part.", "top_above_the_reactants_eV": {"rev-vdW-DF2": -0.06, "r²SCAN+rVV10": -0.08, "optB88-vdW": 0.02, "RPBE": 0.53, "range": "0.61 eV, 354% of their mean size (0.10 eV without RPBE)"}, "top_above_the_free_molecule_eV": {"rev-vdW-DF2": -2.13, "r²SCAN+rVV10": -2.5, "optB88-vdW": -2.11, "RPBE": -0.83, "range": "1.67 eV, 88% of their mean size (0.39 eV without RPBE)", "signs": "agree"}, "reaction_energy_eV": {"rev-vdW-DF2": -0.63, "r²SCAN+rVV10": -0.77, "optB88-vdW": -0.45, "RPBE": -0.07, "range": "0.70 eV, 146% of their mean size (0.32 eV without RPBE)", "signs": "agree"}, "rates": {"about": "By transition-state theory, at kT/h over the highest in free energy of the top and the two sides, with no tunnelling, diffusion or count of equivalent paths. Where two fragments meet, a constant is per site, and is to be multiplied by both coverages. The adsorbate's atoms vibrate harmonically on a rigid slab, with imaginary modes and those under 50 cm⁻¹ raised to that, which understates the entropy of what is loosely bound.", "°C": [200, 300, 400], "forward": {"rev-vdW-DF2_zero_point_change_to_the_top_eV": -0.06, "rev-vdW-DF2_prefactor_over_the_top_at_300_°C_per_s": "7.5e+10", "log10_rate_constant_per_s": {"rev-vdW-DF2": [12.2, 12.0, 11.8], "r²SCAN+rVV10": [12.4, 12.1, 11.9], "optB88-vdW": [11.4, 11.3, 11.2], "RPBE": [5.9, 6.8, 7.4], "range": [6.5, 5.3, 4.5], "range_without_RPBE": [1.0, 0.8, 0.7]}}, "backward": {"rev-vdW-DF2_zero_point_change_to_the_top_eV": 0.0, "rev-vdW-DF2_prefactor_over_the_top_at_300_°C_per_s": "3.6e+12", "log10_rate_constant_per_s": {"rev-vdW-DF2": [6.5, 7.6, 8.3], "r²SCAN+rVV10": [5.1, 6.4, 7.4], "optB88-vdW": [7.5, 8.4, 9.0], "RPBE": [6.1, 7.3, 8.1], "range": [2.4, 2.0, 1.6], "range_without_RPBE": [2.4, 2.0, 1.6]}}, "from_the_gas": {"about": "Of an ideal gas that is trapped at every collision, and then either leaves or takes this step, on 15 sites a nm².", "collisions_per_site_and_s_at_10_Pa": [7600.0, 6900.0, 6400.0], "log10_chance_per_collision": {"rev-vdW-DF2": [0.0, 0.0, 0.0], "r²SCAN+rVV10": [0.0, 0.0, 0.0], "optB88-vdW": [0.0, 0.0, 0.0], "RPBE": [0.0, 0.0, 0.0], "range": [0.0, 0.0, 0.0], "range_without_RPBE": [0.0, 0.0, 0.0]}}}, "in_rev-vdW-DF2": {"apart": {"Zn(C2H5)F*": "Zn to 3 W; F to 1 W", "ZnF*": "Zn to 4 W; F to 1 W", "C2H5*": "C to 3 W; H to 1 W (×3); C to 1 W"}, "along_the_path": {"top": {"eV_against_the_top_on_the_structures_mesh": 0.0, "parting_Zn1–C2_Å": 2.9, "bonded": "Zn to 3 W; C to 2 W; H to 1 W (×2); F to 1 W"}, "after": {"eV_against_the_top_on_the_structures_mesh": -0.7, "parting_Zn1–C2_Å": 5.25, "bonded": "Zn to 3 W; C to 3 W; H to 1 W (×3); C to 1 W; F to 1 W"}}, "at_the_top": {"bonds_to_the_slab_Å": {"Zn1–W(s)": [2.54, 3.03, 3.09], "C2–W(s)": [2.31, 2.46], "H3–W(s)": [2.03], "H8–W(s)": [2.16], "F9–W(s)": [2.04]}, "own_bonds_Å": {"C2–H3": 1.16, "C2–H4": 1.12, "C2–C5": 1.53, "C5–H6": 1.1, "C5–H7": 1.1, "C5–H8": 1.13, "Zn1–F9": 2.18}, "bader_charge_e": -0.95, "bader_charges_e": {"Zn1": 0.27, "C2": -0.39, "H3": -0.06, "H4": -0.03, "C5": 0.01, "H6": 0.03, "H7": 0.02, "H8": -0.07, "F9": -0.72}, "work_function_eV": {"clean": 5.02, "with_it": 4.41}, "d_band_centre_of_the_bonded_atoms_when_clean_eV": 0.0, "largest_move_of_a_slab_atom_Å": 0.14, "wavenumbers_cm-1": "29i 52 99 123 141 161 203 231 254 285 371 394 510 898 965 976 1138 1206 1312 1380 1411 1475 2357 2610 2728 2917 3017", "structure_Å": "Zn1 0.00 0.00 2.34; C2 -2.83 0.48 1.99; H3 -3.08 1.61 2.03; H4 -1.99 0.51 2.71; C5 -3.99 -0.21 2.73; H6 -3.69 -1.21 3.07; H7 -4.33 0.38 3.60; H8 -4.94 -0.33 2.15; F9 -0.28 2.16 2.15; W(s) -2.04 -0.58 0.09; W(s) 0.71 -0.63 -0.01; W(s) -0.17 2.05 0.12; W(s) -2.99 1.96 0.03; W(s) -4.81 -0.61 0.01"}}, "notes": ["Past the top further bonds part, to give Zn* + C2H5* + F*, so the path doesn't end at the equation's products, and any backward rate follows only from detailed balance.", "No barrier was sought between the gas and its adsorbed state.", "In rev-vdW-DF2, r²SCAN+rVV10 the top lies below the reactants or the products, so the barrier is only the rise to the higher of those."], "run_times": ["a search for a fragment's poses with the learned potential PET-MAD (73 atoms): 365 s on 16 vCPUs (AMD EPYC).", "a search for a step's saddles with the learned potential PET-MAD (73 atoms): 1,263 s on 16 vCPUs (AMD EPYC).", "rev-vdW-DF2 search for a saddle and its ends in our DFT code, with the learned potential PET-MAD choosing the steps, 2 runs (73 atoms): 2,242 to 4,230 s each on 16 vCPUs (Intel Xeon).", "rev-vdW-DF2 relaxation of a slab in our DFT code (64 atoms): 78 s on 16 vCPUs (Intel Xeon).", "rev-vdW-DF2 single point on a slab in our DFT code, with a search for lower electronic states, 3 runs (64 to 73 atoms): 122 to 322 s each on 16 vCPUs (AMD EPYC, Intel Xeon).", "r²SCAN+rVV10 single point on a slab in our DFT code, with a search for lower electronic states, 2 runs (64 to 73 atoms): 151 to 364 s each on 16 vCPUs (AMD EPYC).", "optB88-vdW single point on a slab in our DFT code, with a search for lower electronic states, 2 runs (64 to 73 atoms): 45 to 190 s each on 16 vCPUs (AMD EPYC, Intel Xeon).", "RPBE single point on a slab in our DFT code, with a search for lower electronic states, 2 runs (64 to 73 atoms): 29 to 184 s each on 16 vCPUs (AMD EPYC, Intel Xeon).", "searches for saddles and their ends with a learned potential, and not DFT (73 atoms): 26 s on one shared H100.", "rev-vdW-DF2 force constants of an adsorbate by finite differences in our DFT code, 2 runs (73 atoms): 822 to 829 s each on 16 vCPUs (AMD EPYC)."]}